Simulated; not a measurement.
{"formula": "PbLuCuS3", "space_group": "Cmcm", "property": "refractive index and optical absorption", "method": {"name": "r²SCAN by independent particles, moved to HSE06's gap, without excitons, local fields, phonons or spin–orbit coupling", "program": "dft", "known_error": "In our tests on 54 crystals with direct gaps over 1.2 eV, it missed the refractive index measured below the gap by 3% on average, while Abbe numbers were about a quarter too high, and absorption near the edge was often only half the measured."}, "notes": ["If p, d or f levels of Pb form a band edge, spin–orbit coupling mixes them, which can brighten a weak or forbidden transition, though not one that parity forbids, and can shrink the spread between polarisations.", "The onsets share the error of HSE06's gap. In our tests on 56 compounds of Tl, Pb or Bi, HSE06 without spin–orbit coupling missed the measured gap by 0.5 eV on average, and was usually too wide.", "Coordinates of k are in the reciprocal axes of the conventional cell.", "The remaining notes are on the crystal's structure and ground state.", "r²SCAN puts Cu's and Ag's filled d levels too high, so such a compound's gap is typically 0.6 to 1.1 eV too narrow, and can close.", "With spin–orbit coupling a gap in r²SCAN is usually too narrow, so it needn't be nearer the real one than the gap without."], "caution": "Some of these results are doubtful; see the notes after them.", "structure": {"cell": {"a": 3.87, "b": 12.977, "c": 10.029}, "sites": [["Pb", "4c", 0, 0.2484, 0.25], ["Lu", "4a", 0, 0, 0], ["Cu", "4c", 0, 0.5312, 0.25], ["S", "4c", 0, 0.9256, 0.25], ["S", "8f", 0, 0.3647, 0.5638]], "relaxed_in": "r²SCAN", "starting_structure": "a calculated one from the Materials Project"}, "values": {"refractive_index_at_long_wavelengths": 2.86, "electronic_permittivity": 8.2, "refractive_index_at_589_nm": 3.13, "refractive_index_at_589_nm_by_polarisation": {"along a": 3.21, "along b": 3.11, "along c": 3.09}, "birefringence_at_long_wavelengths": 0.102, "birefringence_at_589_nm": 0.121, "abbe_number": null, "onset_of_direct_absorption_at_1_per_μm_eV": 2.69, "onset_above_band_gap_eV": 0.36, "onset_of_direct_absorption_at_10_per_μm_eV": 3.18, "direct_absorption_at_589_nm_per_μm": 0, "efficiency_of_an_ideal_solar_cell_0.5_μm_thick_by_direct_absorption_percent": 7.6}, "ground_state": {"method": "r²SCAN", "program": "dft", "energy_above_hull_meV_per_atom": 0, "magnetic_order": "none"}, "notes_on_the_results": {"notes": ["Every transition is moved up by 0.67 eV, which makes the least direct gap 2.62 eV, as in HSE06. The band gap in HSE06 is 2.34 eV, and without phonons nothing is absorbed between the two.", "The transition across r²SCAN's least direct gap, at the zone-boundary point k = (0, 1, 0), is weak: its Kane energy 2|p|²/m is 0.81 eV, as a mean over polarisations (2.4 along a, 0.00 along b and 0.00 along c). The first transition at that point whose mean Kane energy is 1 eV or more lies 1.37 eV higher.", "Some polarisation reaches 1 per μm at 2.63 eV, and at 2.89 eV all of them do, a spread of 0.26 eV. By axis, it is first reached at 2.63 eV along a, 2.89 eV along b and 2.79 eV along c.", "Up to 10 eV, the mean ε₂, smoothed by 0.1 eV, has peaks of 15 at 4.2 eV and 11 at 5.6 eV.", "The mean index rises by 0.2795 from 656 to 486 nm, for an Abbe number of 7.6, which doesn't count, since the crystal absorbs at or near those wavelengths.", "Sunlight (AM1.5G) offers 8.4 mA/cm² above the band gap of 2.34 eV, of which a film 500 nm thick on a mirror, with no reflection at its front, absorbs 4.1 by direct transitions. With only the radiative loss of a perfect absorber with that gap, a film's efficiency would be 7.6%.", "Spin–orbit coupling, which is left out, narrows the least direct gap by 0.26 eV, and may move the onsets by as much. A solar cell's efficiency could be far from this one.", "The remaining notes are on the crystal's structure and ground state.", "The crystal's relaxation began in space group Cmc2_1 with 12 atoms in the primitive cell, and ended within 0.03 Å of the higher symmetry of space group Cmcm."]}, "run_times": {"this_property": ["HSE06 single point with band energies (12 atoms, 48 k-points, bands at 2 k-points): 26 s on 16 vCPUs (Intel Xeon).", "r²SCAN single point with independent-particle optics (12 atoms, 80 k-points, 40-point k-mesh for the optics, 135 bands, k·p interpolation between the k-points): 70 s on 4 vCPUs (Intel Xeon).", "r²SCAN single point with independent-particle optics (12 atoms, 80 k-points, 1 k-point for the optics, 30 empty bands): 35 s on 4 vCPUs (Intel Xeon).", "Together these used 14 vCPU-minutes."]}}